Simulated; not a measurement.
{"formula": "RaNp(PO4)2", "space_group": "C2/c", "property": "magnetic ordering temperature, exchange couplings and magnons", "method": {"name": "r²SCAN+U (U = 1 eV on Np) fit to collinear orders' energies, with a classical Monte Carlo", "program": "The DFT code and UppASD 6.0.2", "known_error": "Our tests had too few crystals with such spins to give its error."}, "notes": ["These values belong to the calculated collinear order, which may well not be the real one, and another order would have others.", "The couplings are from the energies of collinear orders, with the relaxed crystal held. 15 runs were made, in cells of up to 48 atoms. The k-meshes have 15 to 30 points.", "The Curie–Weiss temperature is much rougher than an ordering temperature, and can have the wrong sign where couplings compete.", "With the same couplings, quantum spins S would have mean-field and Curie–Weiss temperatures (S + 1)/S times as large as these classical ones.", "With a U the couplings and magnons may still be too strong. Classical spins order too low, which can hide that in the temperature.", "The remaining notes are on the crystal's structure and ground state.", "Nearly all the compounds of Ra from which the hull is built are copies of like elements' compounds, so a missing competing phase is likelier than usual.", "The ground state's moments on neptunium are the spins alone, without the orbital moments that spin–orbit coupling brings. The real moments on neptunium, and their order, may be quite different, or they may vanish.", "With spin–orbit coupling a gap in r²SCAN+U is usually too narrow, so it needn't be nearer the real one than the gap without.", "r²SCAN+U can choose the wrong magnetic order, or give one to a crystal that really has none."], "caution": "Some of these results are doubtful; see the notes after them.", "structure": {"cell": {"a": 13.007, "b": 5.407, "c": 9.499, "beta": 102.92}, "sites": [["Ra", "4c", 0.25, 0.25, 0], ["Np", "4e", 0, 0.1863, 0.25], ["P", "8f", 0.0857, 0.2601, 0.6123], ["O", "8f", 0.03, 0.1838, 0.9086], ["O", "8f", 0.1071, 0.4866, 0.1875], ["O", "8f", 0.1186, 0.28, 0.466], ["O", "8f", 0.1481, 0.0506, 0.7049]], "relaxed_in": "r²SCAN+U (U = 1 eV on Np)", "starting_structure": "a guess, made by putting other elements into another crystal's structure, with its cell estimated from like compounds, by learned potentials and a fit to DFT's volumes"}, "values": {"neel_temperature_K": null}, "ground_state": {"method": "r²SCAN+U", "program": "dft", "energy_above_hull_meV_per_atom": 0, "magnetic_order": "antiferromagnetic", "kind_of_order_is_decided_in_this_method": false}, "notes_on_the_results": {"notes": ["Because of the f moments of Np, none of the figures below is given as a value.", "They are fitted to E = −Σ J e·e over pairs of unit vectors, so a positive J favours parallel spins. There are 6 couplings, out to 8.6 Å, which take in those of longer bonds. The fit misses the energies by 0.00 meV per spin, where those energies span 0.57 meV per spin. The spins are Np 3.0 μB, by the orders' net moments. Spin–orbit coupling is left out, and the functional describes the f moments of Np badly, so what follows may be far from the truth.", "The chief couplings in meV, each with the first atom's number of such neighbours and how their spins lie: Np–Np −0.11 (2 at 5.16 Å, opposed), +0.17 (2 at 5.41 Å, parallel), −0.06 (2 at 5.84 Å, opposed), 0.00 (4 at 7.04 Å, parallel), 0.00 (2 at 7.18 Å, opposed), 0.00 (2 at 8.56 Å, opposed).", "All of one atom's couplings add up to: Np +0.69 meV. In such a sum each counts as positive where it favours this order. In the model, parallel spins lie 0.33 meV per spin above this order, with the structure held.", "In the model this order is stable against every small turn, so no spiral, canting or other order lies lower.", "In a classical Monte Carlo (UppASD) it orders at 1.5 K, against 2.7 K in mean field. In one direction its order has next to no stiffness, since its layers or chains are hardly coupled or since couplings cancel, and a lone layer or chain of such spins never quite orders. So the Monte Carlo's figure is only an estimate: the temperature at which the order spreads across the finite sample that was simulated, or across one of its layers. Whether and where the real crystal orders would depend on its anisotropy and on quantum fluctuations, which are left out. The Curie–Weiss temperature is +0.11 K for these classical spins.", "Magnons, by UppASD's linear spin-wave theory without anisotropy: their band is 0.69 meV wide, and long waves travel at 0.21 km/s in the fastest direction and 0.03 in the slowest.", "The remaining notes are on the crystal's structure and ground state.", "The magnetic order is undecided, since the lowest states are too close to rank with confidence.", "The gap depends on the order: in r²SCAN+U and on the same k-points, another state, with a net moment of 3.0 μB per formula unit, has a gap that is 0.11 eV narrower."]}, "run_times": {"this_property": ["r²SCAN+U single point, 2 runs (24 atoms, 30 k-points, spin-polarised): 2.4 to 4.0 min each on 4 vCPUs (Intel Xeon).", "r²SCAN+U single point, 13 runs (48 atoms, spin-polarised): from 52 s (15 k-points) to 2.4 min (24 k-points) on 16 vCPUs, summing to 19 min.", "UppASD, classical Heisenberg Monte Carlo temperature scan with the model's ground state and spin waves (2 spins and 14 couplings per cell, supercells of some thousands of spins): 21 s on 16 vCPUs (AMD EPYC).", "Together these used 5.6 vCPU-hours."]}}